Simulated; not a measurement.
{"formula": "C28H18Eu2N4O16S2", "space_group": "P-1", "property": "orbital make-up of the electronic states", "method": {"name": "r²SCAN+rVV10, with Löwdin's projections of the states", "program": "our DFT code", "known_error": "In our tests on 61 crystals, our DFT code and VASP agreed within 0.05 eV on a centre and 1 point on a share nine times in ten, but another choice of orbitals often changes a share by 10 to 60% of itself, and typically moves a centre by 0.1 eV, or by 0.3 for an early metal's d and 0.7 for a metal's p."}, "notes": ["Our DFT code projects the states on free atoms' orbitals, made orthogonal by Löwdin's method, and our own script averages over energy, so counts and shares are approximate.", "A shell's centre is the mean energy of the middle 80% of its filled states, over all its element's atoms, and its marks are the means around their 10% and 90% points. Its count includes its share of the bonds, so a formally empty shell has one too.", "Energies are from the Fermi level, and states are counted down to −12 eV. A shell may have gaps between its marks, so its centre is a mean and needn't be a level. Weight in a distant band can pull a mark far out, and the centre too.", "Densities of states are of both spins, and are converged to about 5%, except beside narrow peaks and in dips. Those at the Fermi level are averaged over about 0.1 eV, so beside a steep edge they take in its tail.", "The rest of the states lies in shells that aren't named, such as most elements' outer s, or in no orbital, as between the atoms. Most metals' empty p shells aren't projected on, so their neighbours' counts and shares take in part of that weight.", "The d shell of Eu is wide enough to take in part of the neighbours' states, so its weight in the filled states and at the Fermi level can be too high.", "These states are calculated without spin–orbit coupling, which would split Eu 4f.", "The remaining notes are on the crystal's structure and ground state.", "r²SCAN can make the volume of a compound of divalent Eu 5% too small. It also binds trivalent Eu too weakly, by about 0.6 eV for each Eu atom beyond its usual error, in our test against measurement."], "caution": "Some of these results are doubtful; see the notes after them.", "structure": {"cell": {"a": 7.493, "b": 9.514, "c": 10.107, "alpha": 100.18, "beta": 98.62, "gamma": 93.82}, "sites": [["N", "2i", 0.076, 0.2547, 0.327], ["N", "2i", 0.2015, 0.6807, 0.727], ["H", "2i", 0.0305, 0.7965, 0.014], ["H", "2i", 0.1514, 0.9006, 0.7407], ["H", "2i", 0.2603, 0.3802, 0.6923], ["H", "2i", 0.3406, 0.6949, 0.7484], ["H", "2i", 0.312, 0.6882, 0.0824], ["H", "2i", 0.3668, 0.476, 0.4155], ["H", "2i", 0.373, 0.0822, 0.6971], ["H", "2i", 0.469, 0.4753, 0.1196], ["H", "2i", 0.4901, 0.0938, 0.8417], ["Eu", "2i", 0.3118, 0.0861, 0.381], ["C", "2i", 0.0231, 0.6911, 0.368], ["C", "2i", 0.0266, 0.159, 0.6336], ["C", "2i", 0.0435, 0.3092, 0.0059], ["C", "2i", 0.0489, 0.5695, 0.0146], ["C", "2i", 0.0903, 0.5554, 0.6871], ["C", "2i", 0.0969, 0.7895, 0.7164], ["C", "2i", 0.0851, 0.4028, 0.3452], ["C", "2i", 0.1243, 0.4126, 0.6735], ["C", "2i", 0.2021, 0.6504, 0.398], ["C", "2i", 0.2263, 0.328, 0.0543], ["C", "2i", 0.2315, 0.5058, 0.388], ["C", "2i", 0.2376, 0.583, 0.0611], ["C", "2i", 0.3249, 0.4644, 0.0807], ["C", "2i", 0.3669, 0.7518, 0.453], ["O", "2i", 0.0613, 0.9196, 0.3055], ["O", "2i", 0.1659, 0.1222, 0.5847], ["O", "2i", 0.2221, 0.062, 0.0978], ["O", "2i", 0.3564, 0.8853, 0.4967], ["O", "2i", 0.4385, 0.2436, 0.2416], ["O", "2i", 0.4823, 0.1645, 0.0092], ["O", "2i", 0.4919, 0.0675, 0.7438], ["O", "2i", 0.4797, 0.2959, 0.5352], ["S", "2i", 0.3474, 0.1856, 0.0983]], "relaxed_in": "r²SCAN+rVV10", "starting_structure": "a measured one from the Crystallography Open Database"}, "values": {"filled_shells": {"N 2p": {"electrons_per_atom": 3.7, "centre_eV": -5.22, "lower_mark_eV": -10.5, "upper_mark_eV": -1.4}, "H 1s": {"electrons_per_atom": 0.6, "centre_eV": -6.56, "lower_mark_eV": -10.3, "upper_mark_eV": -3.5}, "Eu 5d": {"electrons_per_atom": 1.1, "centre_eV": -4.43, "lower_mark_eV": -7.9, "upper_mark_eV": -1.7}, "Eu 4f": {"electrons_per_atom": 6.2, "centre_eV": -1.27, "lower_mark_eV": -2.0, "upper_mark_eV": -0.7}, "C 2p": {"electrons_per_atom": 2.6, "centre_eV": -5.07, "lower_mark_eV": -9.8, "upper_mark_eV": -1.0}, "O 2p": {"electrons_per_atom": 4.8, "centre_eV": -3.67, "lower_mark_eV": -7.5, "upper_mark_eV": -1.3}, "S 3p": {"electrons_per_atom": 1.4, "centre_eV": -6.91, "lower_mark_eV": -9.0, "upper_mark_eV": -4.6}}, "states_at_the_fermi_level_per_eV_per_atom": 0.13, "mean_states_per_eV_per_atom_in_ranges_from_the_fermi_level": {"−1.5 to 0 eV": 0.29, "−0.3 to 0 eV": 0.099, "0 to 0.3 eV": 0.099, "0 to 1.5 eV": 0.02}, "shares_at_the_fermi_level_percent": {"Eu 4f": 47, "C 2p": 42, "O 2p": 6, "N 2p": 5, "the rest": 1}, "states_at_the_fermi_level_per_eV_per_atom_of_its_element": {"N 2p": 0.11, "H 1s": 0.0, "Eu 5d": 0.009, "Eu 4f": 2.19, "C 2p": 0.14, "O 2p": 0.033, "S 3p": 0.001}}, "ground_state": {"method": "r²SCAN+rVV10", "program": "our DFT code", "energy_above_hull_meV_per_atom": 177, "magnetic_order": "ferromagnetic", "kind_of_order_is_decided_in_this_method": false}, "notes_on_the_results": {"notes": ["What a shell has below the lowest energy that is counted, as in the 2s bands of N, O and F, is left out, so its count can be short. That limit may run through a band here, so the marks and centres of N 2p and H 1s may depend on it.", "Within 1.5 eV of the Fermi level the density of states, per eV and atom and averaged over about 0.1 eV, is highest (0.58) at the lower end of that range. Within 1.5 eV of the Fermi level it is lowest (0.000) at the upper end of that range.", "The remaining notes are on the crystal's structure and ground state.", "Its Eu has a moment of about 6 μB, which marks it as trivalent, or nearly so. The real trivalent ion has no moment in its ground state, since its orbital moment, which is left out here, cancels its spin. r²SCAN+rVV10 also puts its one empty majority-spin 4f level at or just above the Fermi level, which closes any real gap or makes it far too narrow.", "The magnetic order is undecided, since the lowest states are too close to rank with confidence.", "The ground state's Fermi level lies about 0.2 eV below a gap of about 2.9 eV, with 2 holes between them for every 70 atoms. A functional without exact exchange, or a high symmetry, can spread out a carrier that the real crystal traps. r²SCAN puts europium's filled 4f states too high, which often closes a gap, and then makes its magnetic order unreliable. In that functional the crystal's electrons nearly fill whole bands, so the real one may well be a semiconductor.", "r²SCAN+rVV10 can choose the wrong magnetic order in a metal."]}, "run_times": {"this_property": ["Our DFT code, r²SCAN+rVV10 single point with density of states (70 atoms, 80 k-points, 441-point k-mesh for the density of states, spin-polarised): 17 min on 16 vCPUs (AMD EPYC)."]}}